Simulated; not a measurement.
{"what": "One Ar atom of 25 eV hits chlorinated monoclinic HfO₂(-111), with 2.3 terminal Cl and 6.9 bridging Cl per nm², along the normal, as an ion from a plasma would", "aimed_at": "point 1 of an evenly scattered sequence", "series": "Other records change one of the energy, the projectile, the angle, the aim and the surface.", "method": "Born–Oppenheimer dynamics on r²SCAN forces from plane-wave PAW DFT in VASP, at a cutoff of 400 eV, with the PAW files Cl_h, Hf_sv_GW, O_GW_new and Ar_GW, the Γ point, Gaussian smearing of 0.08 eV and no dipole correction. Our script moved the atoms by velocity Verlet, with a varying time step. The slab was relaxed in r²SCAN, to forces of 0.04 eV/Å, and starts at rest, with no thermal or zero-point motion. The Ar arrives as a neutral atom with 25 eV far from the surface, and stands for an ion that has been neutralised on its way in. The atoms at the slab's back are on weak springs, with friction and a mass of at least 16 daltons, so that they take up the shock as a deep solid would. Atoms over 6.5 Å to the side of the first contact have a weaker friction, which takes up what would have spread sideways, unless the projectile has touched them or they're off their sites. Spin-polarised states are tried as atoms come loose. They're also tried every 70 steps while a bond is broken. From 311 fs on, up to 32 more trials come every four steps while a recoil of B, C, N, O, S, Se, Mo or W that has been torn from its bonds has no moment, or has come back with a high spin (when a lower one is tried), and up to 20 of them every ten steps while a bond is broken and there's no spin. A torn recoil counts as loose. If a trial's state is lower, and the atom or group that gains the moment is loose, that gets the difference back as motion, having been pulled back by too high a state. Otherwise the difference is lost. Whatever comes clear of the slab is taken out of the cell, and its energy is corrected for the rest of its way by calculating it and the slab apart. The run ends 60 fs after the last atom had 1 eV or was on its way out, or at a limit of time or steps. It goes on for up to 510 fs after the hardest collision while a halogen, or a projectile heavier than He, is driven in and most of the energy is potential, since it may then rebound. This one first stopped at 311 fs, and was continued in case a displaced atom had been slow only at its turning point. If a bond has changed, an atom other than H is over 2 Å from its place, or the slab has gained or lost an atom, it's then relaxed with its back held, which is a sudden quench.", "surface": "The slab was cut from the bulk crystal, with 3 trilayers, of which the lowest is held. Some of the top layer's O were each exchanged for two Cl, at places that were sought with the learned potential PET-MAD and ranked in r²SCAN+rVV10. Its back has the same ending, which is held too. Its Cl are crowded, as close as about 3 Å, so taking one off also releases strain. For this impact it was repeated sideways, to 2 times the area. The cell is Hf₇₂Cl₄₈O₁₂₀, over 262 Å², and 11.3 Å thick. Here only 84 atoms count as its back, and the rest are free.", "known_errors": "This is one trajectory, and no yield or mean. The first collision changes smoothly with the aim and the energy, but what leaves and what damage stays can change wholly with a shift of a few tenths of an Å, as a real surface's vibrations would bring. The surface is undamaged, where one under a plasma is soon disordered. The electrons stay in their ground state, so an ion's neutralisation energy and any heating of the electrons are left out. Along the part of its path that lies no more than 1 Å outside the slab, Lindhard and Scharff's formula puts the projectile's loss to them at 1.9 eV (7% of its energy), which is only a rough guide for so slow an atom, and ignores the slab's gap, which should lessen it. The usual cells' sizes and frictions were tested with the learned potential NEP89 and a ZBL repulsion, on 780 impacts of Ar at 25 to 75 eV on 13 surfaces, against cells of about 800 to 1,500 atoms, which for the amorphous ones were wider but no deeper. The projectile's fate was the same in 97%, and the energy that it kept differed by a mean 0.4% of the impact's. Where either cell lost an atom off its top, both lost as many in about 70%. The counts of broken bonds differed by 28% of their mean. This sort of impact hasn't been checked against measurements.", "doubts": ["Some of these results are doubtful; see the notes after them."], "depths": "Depths count down from the host's top, which is the highest atom of its own elements in the slab at rest, outside any loose molecule, and are negative above that. Bonds are judged by distance.", "first_atoms_near_the_line_of_flight_in_r²SCAN": [{"atom": "Cl", "depth_Å": -2.14, "off_the_line_by_Å": 1.86, "bonded_to": "1 Hf", "its_shortest_bond_Å": 2.42, "Bader_charge_e": -0.66}, {"atom": "Hf", "depth_Å": 0.15, "off_the_line_by_Å": 1.34, "bonded_to": "2 Cl and 5 O", "its_shortest_bond_Å": 1.98, "Bader_charge_e": 2.58}, {"atom": "O", "depth_Å": 0.63, "off_the_line_by_Å": 0.94, "bonded_to": "3 Hf", "its_shortest_bond_Å": 2.07, "Bader_charge_e": -1.31}, {"atom": "O", "depth_Å": 0.34, "off_the_line_by_Å": 1.9, "bonded_to": "3 Hf", "its_shortest_bond_Å": 1.98, "Bader_charge_e": -1.23}], "outcome_in_r²SCAN": "The Ar is reflected, and keeps 2.40 eV (9.6% of its energy). Nothing else leaves within 562 fs. No bond is left broken or new.", "the_trajectory_in_r²SCAN": {"fs": 562, "steps": 213, "the_projectile's_greatest_depth_Å": -0.57, "its_closest_approaches_Å": {"Cl": 2.09, "Hf": 2.06, "O": 1.8}, "what_came_clear": [{"what": "Ar", "through": "the top", "clear_after_fs": 251, "kinetic_energy_far_away_eV": 2.4, "degrees_from_the_normal": 6, "turned_by_degrees": 174, "cost_of_the_rest_of_its_way_when_taken_out_eV": 0.02}], "greatest_kinetic_energy_of_one_of_the_slab's_atoms_eV": {"O": {"in_the_trajectory": 5.39, "from_a_head-on_collision_of_two_free_atoms": 20.42}, "Hf": {"in_the_trajectory": 1.35, "from_a_head-on_collision_of_two_free_atoms": 14.94}, "Cl": {"in_the_trajectory": 3.0, "from_a_head-on_collision_of_two_free_atoms": 24.91}}, "where_the_energy_is_at_the_end_eV": {"the_motion_of_all_that_left": 2.4, "the_motion_of_all_that_stayed": 6.78, "potential_energy": 7.37, "taken_up_by_friction": 9.13, "lost_by_the_total's_error": -0.68}, "some_steps": {"columns": ["fs", "the projectile's depth, Å", "its kinetic energy, eV", "its nearest atom, Å", "the slab's kinetic energy, eV", "the potential energy, eV"], "rows": [[1.2, -5.32, 25.01, "Cl 3.68", 0.0, -0.01], [7.1, -4.67, 24.95, "Cl 3.13", 0.0, 0.05], [13.0, -4.02, 24.46, "Cl 2.65", 0.01, 0.55], [19.1, -3.37, 22.61, "Cl 2.27", 0.12, 2.29], [25.5, -2.73, 19.31, "Cl 2.13", 0.91, 4.81], [32.5, -2.1, 16.28, "Cl 2.11", 2.92, 5.82], [40.1, -1.48, 13.25, "Cl 2.19", 5.4, 6.36], [49.3, -0.9, 5.27, "O 1.80", 8.03, 11.76], [74.4, -0.57, 0.97, "Hf 2.38", 7.59, 16.49], [143.2, -1.59, 1.42, "Cl 2.68", 7.28, 15.55], [203.2, -3.46, 2.38, "Cl 3.41", 7.66, 13.17], [239.2, -4.68, 2.42, "Cl 3.88", 8.83, 11.43], [281.2, null, null, null, 9.65, 9.85], [532.2, null, null, null, 7.45, 7.24]]}}, "the_hardest_collision": {"about": "The step with the greatest force on the projectile, before anything had left. Its potential energy counts from the slab at rest and the projectile far away, and is a single point in each method on r²SCAN's structures.", "fs": 49.3, "depth_Å": -0.9, "nearest_atom": "O", "distance_Å": 1.8, "r²SCAN_force_eV_per_Å": 19.6, "the_projectile's_kinetic_energy_eV": 5.27, "potential_energy_eV": {"r²SCAN": 11.76, "r²SCAN+rVV10": 11.47, "PBEsol": 10.72, "RPBE": 12.68}, "the_methods'_spread": "1.96 eV, which is 8% of the impact's energy"}, "starting_structure": {"about": "36 atoms at and beneath the first contact, relaxed in r²SCAN. All places are in Cartesian Å, with x and y from the aim, and z from the host's top. The line of flight crosses x = y = 0 at z = 4.13.", "cell": [[6.925, 11.033, 0.0], [-16.815, 11.033, 0.0], [0.0, 0.0, 25.3]], "r²SCAN_gap_on_these_k-points_eV": 3.57, "atoms": ["Cl -1.80 -0.44 2.14", "Cl 2.99 -0.87 1.66", "Cl -2.60 2.81 1.66", "Cl 1.00 1.75 1.45", "Cl 1.04 4.72 1.11", "Cl 0.38 -2.64 1.10", "O -2.16 -2.49 0.00", "O 4.12 1.19 -0.01", "Hf 4.92 -0.67 -0.01", "O -1.50 4.87 -0.01", "Hf -0.69 3.01 -0.02", "Hf -1.35 -4.35 -0.02", "Hf -1.11 -0.75 -0.15", "O -1.48 1.19 -0.34", "O 4.11 -2.49 -0.34", "Hf 2.13 -2.08 -0.59", "Hf -3.47 1.59 -0.59", "O 0.87 -0.36 -0.63", "Hf 2.21 1.25 -0.75", "Hf -4.06 -2.43 -0.75", "O -3.22 -0.44 -1.00", "O 3.04 3.24 -1.00", "O 2.36 -4.10 -1.01", "O 3.25 -0.52 -1.42", "O -2.35 3.16 -1.42", "O 0.54 2.48 -1.53", "O -1.10 -1.27 -2.28", "O -3.98 1.46 -2.64", "O 1.62 -2.20 -2.65", "O 2.40 1.38 -2.88", "Hf -2.78 -0.38 -3.18", "O -1.55 1.26 -3.35", "Hf 2.92 -0.64 -3.51", "Hf 0.38 1.88 -3.56", "Hf -0.18 -2.08 -3.90", "O 0.89 -0.15 -4.20"]}, "notes_on_the_results": {"doubts": ["The total energy rose by up to 0.68 eV (3% of the impact's energy)."]}, "run_times": ["r²SCAN relaxation in VASP, 2 runs (240 atoms): 2,219 to 4,920 s each on 32 vCPUs (AMD EPYC).", "single points of a free atom or molecule in VASP, in several spin states (r²SCAN) (1 atoms): 32 s on 16 vCPUs (AMD EPYC).", "a leg of a r²SCAN trajectory in VASP, 13 runs (241 atoms): 2,383 to 8,408 s each on 32 vCPUs (AMD EPYC, Intel Xeon).", "r²SCAN relaxation in VASP, after an impact, 2 runs (240 atoms): 5,407 to 8,328 s each on 32 vCPUs (AMD EPYC).", "single points in VASP (r²SCAN, r²SCAN+rVV10, PBEsol, RPBE), 2 runs (240 to 241 atoms): 1,198 to 1,848 s each on 32 vCPUs (AMD EPYC).", "single points of a free atom or molecule in VASP, in several spin states (r²SCAN, r²SCAN+rVV10, PBEsol, RPBE) (1 atoms): 54 s on 16 vCPUs (AMD EPYC).", "r²SCAN single point in VASP, with Bader's charges by critic2 (240 atoms): 715 s on 32 vCPUs (AMD EPYC).", "single points in VASP (r²SCAN, HSE06) (241 atoms): 761 s on 32 vCPUs (Intel Xeon).", "single points in VASP, with no result as it ran out of memory: 668 s on 32 vCPUs (AMD EPYC).", "single points in VASP (r²SCAN, HSE06) (240 atoms): 1,088 s on 60 vCPUs (Intel Xeon).", "single points of a free atom or molecule in VASP, in several spin states (r²SCAN, HSE06) (1 atoms): 52 s on 16 vCPUs (AMD EPYC)."]}